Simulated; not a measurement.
{"formula": "Hf9Mo4Ge", "space_group": "P6_3/mmc", "property": "Bader charges", "method": {"name": "r²SCAN, with Bader's analysis of the density", "program": "our DFT code", "known_error": "In our tests on over 100 crystals, our DFT code's and VASP's mean charges of an element differed by 0.01 e in the median, and by about 0.3 e at most, in perchlorates, where our DFT code's match a calculation with all the electrons."}, "notes": ["Sites are numbered by element in the order of the structure's list, and are given only where an element's atoms differ by 0.05 e or more.", "A Bader charge is not an oxidation state: in a salt it's usually smaller, and in an alloy it also counts how the atoms share the space.", "Our own script averages the atoms' charges, and gives any maximum of the density on a bond between two like atoms of a non-metal or metalloid to those atoms.", "Electrons between the atoms, as in an electride, count as an atom's unless the density has a maximum there.", "The values leave out spin–orbit coupling."], "structure": {"cell": {"a": 8.658, "c": 8.666}, "sites": [["Hf", "6h", 0.5391, 0.0782, 0.25], ["Hf", "12k", 0.1967, 0.3934, 0.044], ["Mo", "2a", 0, 0, 0], ["Mo", "6h", 0.8906, 0.7812, 0.25], ["Ge", "2c", "1/3", "2/3", 0.25]], "relaxed_in": "r²SCAN", "starting_structure": "a calculated one from the Materials Project"}, "values": {"mean_charges_e": {"Hf": 0.85, "Mo": -1.36, "Ge": -2.18}, "charges_of_unlike_sites_e": {"Hf1": 0.66, "Hf2": 0.94, "Mo1": -0.78, "Mo2": -1.56}, "mean_basin_volumes_Å3": {"Hf": 18.5, "Mo": 22.4, "Ge": 25.4}}, "ground_state": {"method": "r²SCAN", "program": "our DFT code", "energy_above_hull_meV_per_atom": 0, "magnetic_order": "none"}, "run_times": {"this_property": ["Our DFT code, r²SCAN single point with Bader charges (28 atoms, 6×6×6 k-mesh): 1.7 min on 16 vCPUs (AMD EPYC)."]}}